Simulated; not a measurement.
{"formula": "C18H10S2", "space_group": "P2_1/c", "property": "Bader charges", "method": {"name": "r²SCAN+rVV10, with Bader's analysis of the density", "program": "our DFT code", "known_error": "In our tests on over 100 crystals, our DFT code's and VASP's mean charges of an element differed by 0.01 e in the median, and by about 0.3 e at most, in perchlorates, where our DFT code's match a calculation with all the electrons."}, "notes": ["Sites are numbered by element in the order of the structure's list, and are given only where an element's atoms differ by 0.05 e or more.", "A Bader charge is not an oxidation state: in a salt it's usually smaller, and in an alloy it also counts how the atoms share the space.", "Our own script averages the atoms' charges, and gives any maximum of the density on a bond between two like atoms of a non-metal or metalloid to those atoms.", "The remaining notes are on the crystal's structure and ground state.", "In a crystal of molecules, the gap in r²SCAN+rVV10 was typically 35 to 45% narrower than by G₀W₀ in our tests."], "values": {"mean_charges_e": {"C": -0.06, "H": 0.06, "S": 0.2}, "charges_of_unlike_sites_e": {"C1": 0.01, "C2": 0.01, "C3": -0.21, "C4": 0.0, "C5": -0.04, "C6": -0.22, "C7": -0.04, "C8": 0.0, "C9": -0.03}, "mean_basin_volumes_Å3": {"C": 10.7, "H": 6.4, "S": 24.9}}, "structure": {"cell": {"a": 9.395, "b": 5.844, "c": 13.087, "beta": 121.54}, "sites": [["C", "4e", 0.0319, 0.2028, 0.0694], ["C", "4e", 0.083, 0.5412, 0.4389], ["C", "4e", 0.1129, 0.1598, 0.0082], ["C", "4e", 0.1805, 0.5454, 0.3828], ["C", "4e", 0.184, 0.7114, 0.3072], ["C", "4e", 0.2816, 0.1509, 0.9105], ["C", "4e", 0.2887, 0.6829, 0.2632], ["C", "4e", 0.3885, 0.1791, 0.8677], ["C", "4e", 0.3919, 0.0097, 0.7947], ["H", "4e", 0.0566, 0.1428, 0.6221], ["H", "4e", 0.1051, 0.6386, 0.7834], ["H", "4e", 0.289, 0.6893, 0.7033], ["H", "4e", 0.4678, 0.1711, 0.3914], ["H", "4e", 0.4748, 0.0279, 0.761], ["S", "4e", 0.2571, 0.1598, 0.503]], "relaxed_in": "r²SCAN+rVV10", "starting_structure": "a measured one from the Crystallography Open Database"}, "ground_state": {"method": "r²SCAN+rVV10", "program": "our DFT code", "energy_above_hull_meV_per_atom": 144, "magnetic_order": "none"}, "run_times": {"this_property": ["Our DFT code, r²SCAN+rVV10 single point with Bader charges (60 atoms, 72 k-points): 23 s on 16 vCPUs (Intel Xeon)."]}}